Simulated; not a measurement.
{"formula": "HfTiRu2", "space_group": "P4/mmm", "property": "plasma frequency and Fermi velocity", "method": {"name": "r²SCAN", "program": "The DFT code and BoltzTraP2 26.3.1", "known_error": "In our tests on 28 metals, its plasma frequencies missed the measured ones by 13% in the median and were mostly too high, most of all in the magnets Fe and FeSn, at 1.7 and 2.6 times the measured."}, "notes": ["BoltzTraP2 interpolated the bands from 13500 irreducible k-points. The sums over the Fermi surface are at 300 K, without spin–orbit coupling. The plasma frequency is Drude's, unscreened. All electrons are taken to have one mean free path λ, which isn't calculated. Correlations that make electrons heavier are left out."], "values": {"plasma_frequency_eV": 4.28, "rms_fermi_velocity_1e5_m_per_s": 7.28, "resistivity_times_mean_free_path_1e-16_ohm_m2": 20.2, "lowest_plasma_frequency_eV": 4.23, "highest_plasma_frequency_eV": 4.3, "resistivity_times_mean_free_path_along_best_axis_1e-16_ohm_m2": 20.1, "resistivity_times_mean_free_path_along_worst_axis_1e-16_ohm_m2": 20.5}, "structure": {"cell": {"a": 3.151, "c": 6.305}, "sites": [["Hf", "1a", 0, 0, 0], ["Ti", "1b", 0, 0, 0.5], ["Ru", "2h", 0.5, 0.5, 0.2612]], "relaxed_in": "r²SCAN", "starting_structure": "a calculated one from the Materials Project"}, "ground_state": {"method": "r²SCAN", "program": "dft", "energy_above_hull_meV_per_atom": 30, "magnetic_order": "none"}, "notes_on_the_results": {"notes": ["The plasma frequency is 4.30 eV in the ab plane and 4.23 along c, with a root mean square of 4.28. On their own k-mesh, these sums have 0.21 states per eV and atom at the Fermi level.", "The resistivity times λ is 20.1 × 10⁻¹⁶ Ω m² in the ab plane and 20.5 along c, with a harmonic mean of 20.2."]}, "run_times": {"this_property": ["r²SCAN single point with band energies, 8 runs (4 atoms, 810 k-points): from 10 s (bands at 126 k-points) to 18 s (bands at 320 k-points) on 4 vCPUs (AMD EPYC), summing to 1.9 min.", "r²SCAN single point with band energies, 10 runs (4 atoms, 810 k-points): from 7 s (bands at 1,694 k-points) to 14 s (bands at 2,250 k-points) on 16 vCPUs (AMD EPYC), summing to 2.0 min.", "BoltzTraP2, band interpolation and Boltzmann transport, 4 runs (4 atoms, 4 bands): from 11 s (288 irreducible k-points) to 35 s (1,903 irreducible k-points) on 4 vCPUs (AMD EPYC), summing to 74 s.", "BoltzTraP2, band interpolation and Boltzmann transport, 2 runs (4 atoms, 4 bands): 1.9 min (5,082 irreducible k-points) and 18 min (13,500 irreducible k-points) on 32 vCPUs.", "Together these used 11 vCPU-hours."]}}